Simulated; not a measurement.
{"formula": "Mg2Pd3In", "space_group": "P-3m1", "property": "optical response and colour of a metal", "method": {"name": "r²SCAN", "program": "dft", "known_error": "In our tests on 21 metals, its reflectance near 633 nm missed the measured one by 4 percentage points in the median, but by 19 to 28 in copper, TiN and AuAl₂, and in an earlier test by 38 in VN."}, "notes": ["The spectrum is that of independent particles, without local fields or spin–orbit coupling. The free electrons' damping isn't calculated, but taken as 0.1 eV. The transitions between bands are smeared by 0.1 eV, and their lifetimes, which would smooth peaks and dips, are left out.", "A reflectance is a flat surface's at normal incidence, and the colour is that of its mirror reflection in daylight. They and ε are means over polarisations. The film is free-standing and has that mean ε, and the sunlight is AM1.5G. The sphere is far smaller than the wavelength, and a value for a range is a mean over photon energy.", "The lowest plasmon is taken as the first energy at which ε₁ rises through zero with an ε₂ under 2, or under 5 if that zero is sharp. The strongest peak of energy loss can lie far higher. Over 8 eV ε₁ often grazes zero, so the plasmon can be many eV wide, and another zero could have counted. Its energy hasn't been tested against measurement."], "values": {"unscreened_plasma_energy_of_free_electrons_eV": 6.87, "least_unscreened_plasma_energy_over_polarisations_eV": 6.48, "polarisation_of_plasmon_and_onset": "none, as they are those of the mean ε", "lowest_plasmon_eV": 11.82, "interband_onset_eV": null, "reflectance_percent": {"450 nm": 39, "550 nm": 58, "633 nm": 74, "650 nm": 77}, "permittivity_at_633_nm": {"ε1": -8.4, "ε2": 4.7}, "interband_ε2": {"0.5 eV": 51, "0.75 eV": 12, "1 eV": 5.1, "1.25 eV": 3.0, "1.5 eV": 2.4, "2 eV": 4.2, "3 eV": 5.6, "5 eV": 4.9}, "plasmonic_quality_−ε1/ε2_at_633_nm": 1.8, "colour_CIELAB": {"L*": 82, "a*": 5, "b*": 21, "C*": 21}, "sunlight_absorbed_by_an_opaque_piece_percent": 24, "daylight_through_a_10_nm_film_percent": 55, "width_of_hyperbolic_range_eV": 0.0, "absorption_of_a_small_sphere_in_water_um2_per_um3": {"400 to 700 nm": 39, "700 to 1350 nm": 1.9}, "mean_interband_ε2_from_800_to_2500_nm": 10}, "structure": {"cell": {"a": 4.519, "c": 11.064}, "sites": [["Mg", "1a", 0, 0, 0], ["Mg", "1b", 0, 0, 0.5], ["Mg", "2d", "1/3", "2/3", 0.1641], ["Pd", "2c", 0, 0, 0.2469], ["Pd", "2d", "1/3", "2/3", 0.4166], ["Pd", "2d", "1/3", "2/3", 0.9184], ["In", "2d", "1/3", "2/3", 0.6679]], "relaxed_in": "r²SCAN", "starting_structure": "a calculated one from the Alexandria database"}, "ground_state": {"method": "r²SCAN", "program": "dft", "energy_above_hull_meV_per_atom": 1, "magnetic_order": "none"}, "notes_on_the_results": {"notes": ["The free electrons' plasma energy is 6.87 eV (7.1 across c and 6.5 along c). The mean ε₁ first rises through zero at 3.02 eV, but with an ε₂ of 5.8 that is too damped to count as a plasmon. The lowest zero that is sharp, or has little loss, is the plasmon at 11.82 eV.", "Up to 8 eV, the mean ε₂ of the transitions between bands has a local peak of 9.0 at 3.6 eV. It is already over 1 at 0.3 eV, the lowest energy that is looked at, so no onset is given. A clear window, in which it stays under 1 just above the plasmon, is looked for only where the plasmon lies under 5 eV.", "Between 0.5 and 5 eV, a small sphere of it in water absorbs with its most prominent peak at 2.52 eV, where its cross-section for each volume is 49 μm² per μm³ and ε is −2.7 + 5.4i for the polarisation that absorbs most. By 5 eV that cross-section has risen further, to 94. The sphere's plasmon needs ε₁ near −3.5 and a small ε₂.", "From 6.51 eV to 6.63 eV, ε₁ is negative for one polarisation and positive for another, and that is the widest of several such stretches. But to count as hyperbolic it has to be larger in size than ε₂ in both, and no such range is 0.05 eV wide. Within that stretch it comes nearest at 6.58 eV, where ε is −0.08 + 2.9i across c and 0.09 + 3.0i along c."]}, "run_times": {"this_property": ["r²SCAN single point with independent-particle optics (12 atoms, 400 k-points, 179 bands, k·p interpolation between the k-points): 97 s on 4 vCPUs (Intel Xeon)."]}}